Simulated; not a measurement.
{"formula": "Sr5FeTi4O15", "space_group": "C2/m", "property": "band gap and magnetic moments under pressure", "method": {"name": "r²SCAN+U (U = 2.5 eV on Fe and 1.4 eV on Ti), from cells of slightly less and more volume with the shape and atoms relaxed, at 0 K", "program": "dft", "known_error": "In our tests of r²SCAN on nine mostly stiff crystals without moments, the gap's dE/d ln V was on average 1.0 eV from the measured one and its dE/dP 7 meV per GPa, though a soft crystal's error per GPa can be many times that, and those tests say nothing of a magnet's slopes."}, "notes": ["The remaining notes are on the crystal's structure and ground state.", "In our tests on oxides, the gap in r²SCAN with a U missed measured ones by 0.5 eV on average, and was about as often too wide as too narrow.", "r²SCAN+U can choose the wrong magnetic order, or give one to a crystal that really has none."], "caution": "Some of these results are doubtful; see the notes after them.", "structure": {"cell": {"a": 16.477, "b": 5.535, "c": 6.76, "beta": 105.37}, "sites": [["Sr", "2a", 0, 0, 0], ["Sr", "4i", 0.1983, 0, 0.7963], ["Sr", "4i", 0.4014, 0, 0.5997], ["Fe", "2c", 0, 0, 0.5], ["Ti", "4i", 0.2012, 0, 0.296], ["Ti", "4i", 0.4018, 0, 0.1021], ["O", "2b", 0, 0.5, 0], ["O", "4f", 0.25, 0.25, 0.5], ["O", "4i", 0.0949, 0, 0.4053], ["O", "4i", 0.297, 0, 0.1944], ["O", "8j", 0.0518, 0.2528, 0.703], ["O", "8j", 0.1486, 0.2497, 0.1041]], "relaxed_in": "r²SCAN+U (U = 2.5 eV on Fe and 1.4 eV on Ti)", "starting_structure": "a calculated one from the Alexandria database"}, "values": {"gap_slope_with_pressure_meV_per_GPa": null, "gap_slope_with_log_volume_eV": null, "least_direct_gap_slope_with_log_volume_eV": null, "log_moment_slope_with_log_volume": null, "hydrostatic_bulk_modulus_GPa": null}, "ground_state": {"method": "r²SCAN+U", "program": "dft", "energy_above_hull_meV_per_atom": 17, "band_gap_eV": 0.73, "magnetic_order": "antiferromagnetic"}, "notes_on_the_results": {"notes": ["Under pressure the cell's shape doesn't follow smoothly, so the numbers that follow may be far off, and don't count as results. With 2% less and more volume (steps of 0.02 in ln V), and the shape and atoms relaxed, in the same magnetic order, the pressure changes by +4.52 and −1.88 GPa, which is a bulk modulus of 160 GPa. Each 1% of volume changes a by 0.31%, b by 0.35% and c by 0.33%, and the angles too. With no strain, the r²SCAN+U gap comes out at 0.88 eV when the crystal is relaxed again, and not 0.73, so no slope is given. From the squeezed cell to the stretched one, the conduction bands begin 1.007, 0.883 and 0.877 eV above the top of the valence bands. The integral of the spin density's size, which is 0.18 μB per atom, changes by −1.04% when squeezed and by +0.07% when stretched. Those make no single slope, as where the spin state changes. The squeezed side alone gives a d ln m/d ln V of 0.52 and the stretched side 0.03, and neither counts as a result.", "Its elastic constants didn't settle whether the structure is mechanically stable, and these results are for it with its symmetry kept."]}, "run_times": {"this_property": ["r²SCAN+U relaxation in a fixed cell, 11 runs (50 atoms, 72 k-points, spin-polarised): from 3.9 min (6 steps) to 12 min (11 steps) on 16 vCPUs (AMD EPYC), summing to 76 min.", "r²SCAN+U single point with band energies, 3 runs (50 atoms, 72 k-points, spin-polarised): from 87 s (bands at 49 k-points) to 2.3 min (bands at 50 k-points) on 16 vCPUs (AMD EPYC), summing to 5.6 min.", "Together these used 22 vCPU-hours."]}}